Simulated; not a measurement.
{"formula": "C8H4FN3O3", "space_group": "P-1", "property": "refractive index and optical absorption", "method": {"name": "r²SCAN+rVV10 by independent particles, moved to HSE06's gap, without excitons, local fields, phonons or spin–orbit coupling", "program": "dft", "known_error": "In our tests on three crystals of molecules or rare-gas atoms the refractive index was 6 to 9% too high, partly because their relaxed cells are denser than the measured ones."}, "notes": ["Local fields, which are strong in a molecule or a molecular ion, would lower the index most along its bonds, and can halve the birefringence, though they hardly changed a carbonate's.", "The onsets rest on HSE06's gap, which is too narrow in such crystals, and leave out excitons, which lower a real edge and so take back much of that error, or reverse it. In our two tests, that gap lay 0.3 and 0.4 eV above the measured edge of absorption.", "The remaining notes are on the crystal's structure and ground state.", "In a crystal of molecules, the gap in r²SCAN+rVV10 was typically 35 to 45% narrower than by G₀W₀ in our tests."], "values": {"refractive_index_at_long_wavelengths": 1.92, "electronic_permittivity": 3.68, "refractive_index_at_589_nm": 2.03, "refractive_index_at_589_nm_by_polarisation": {"at 45° from b": 1.5, "at 38° from a": 2.11, "at 19° from c": 2.37}, "birefringence_at_long_wavelengths": 0.696, "birefringence_at_589_nm": 0.868, "abbe_number": 9.4, "onset_of_direct_absorption_at_1_per_μm_eV": 3.22, "onset_above_band_gap_eV": 0.13, "onset_of_direct_absorption_at_10_per_μm_eV": 3.31, "direct_absorption_at_589_nm_per_μm": 0, "efficiency_of_an_ideal_solar_cell_0.5_μm_thick_by_direct_absorption_percent": 2.6}, "structure": {"cell": {"a": 5.507, "b": 8.113, "c": 8.624, "alpha": 80.34, "beta": 89.39, "gamma": 80.54}, "sites": [["C", "2i", 0.0018, 0.1282, 0.2784], ["C", "2i", 0.0278, 0.2097, 0.1175], ["C", "2i", 0.0986, 0.3568, 0.8103], ["C", "2i", 0.0949, 0.7372, 0.155], ["C", "2i", 0.127, 0.8116, 1.0014], ["C", "2i", 0.2171, 0.3085, 0.083], ["C", "2i", 0.2507, 0.3806, 0.9265], ["C", "2i", 0.3341, 0.2657, 0.3407], ["H", "2i", 0.1577, 0.1038, 0.4983], ["H", "2i", 0.2737, 0.885, 0.9734], ["H", "2i", 0.3926, 0.4583, 0.8951], ["H", "2i", 0.4491, 0.2847, 0.4355], ["O", "2i", 0.1449, 0.9696, 0.6793], ["O", "2i", 0.2635, 0.6667, 0.4047], ["O", "2i", 0.3996, 0.8635, 0.2422], ["N", "2i", 0.1625, 0.1658, 0.3835], ["N", "2i", 0.2631, 0.7573, 0.2755], ["N", "2i", 0.3681, 0.3375, 0.1974], ["F", "2i", 0.1404, 0.4251, 0.6635]], "relaxed_in": "r²SCAN+rVV10", "starting_structure": "a measured one from the Crystallography Open Database"}, "ground_state": {"method": "r²SCAN+rVV10", "program": "dft", "energy_above_hull_meV_per_atom": 382, "magnetic_order": "none"}, "notes_on_the_results": {"notes": ["Every transition is moved up by 0.78 eV, which makes the least direct gap 3.20 eV, as in HSE06. The band gap in HSE06 is 3.09 eV, and without phonons nothing is absorbed between the two.", "The transition across r²SCAN+rVV10's least direct gap, at Γ, is forbidden or nearly so: its Kane energy 2|p|²/m is under 0.01 eV. The first transition at that point whose mean Kane energy is 1 eV or more lies 1.27 eV higher.", "Some polarisation reaches 1 per μm at 3.20 eV, and at 3.79 eV all of them do, a spread of 0.58 eV. The first polarisation lies at 21° from c and the last at 47° from b, 89° apart.", "Up to 10 eV, the mean ε₂, smoothed by 0.1 eV, has 5 peaks, of which the lowest in energy and the most prominent are 3.8 at 3.8 eV, 2.4 at 4.5 eV, 6.3 at 5.3 eV and 1.6 at 7.3 eV.", "Sunlight (AM1.5G) offers 1.4 mA/cm² above the band gap of 3.09 eV, of which a film 500 nm thick on a mirror, with no reflection at its front, absorbs 1.0 by direct transitions. With only the radiative loss of a perfect absorber with that gap, a film's efficiency would be 2.6%.", "The remaining notes are on the crystal's structure and ground state.", "Its volume ends 7% smaller than in the measured structure from which it began. The calculation leaves out thermal and zero-point expansion."]}, "run_times": {"this_property": ["HSE06 single point with band energies (38 atoms, 24 k-points, bands at 5 k-points): 26 s on 16 vCPUs (AMD EPYC).", "r²SCAN+rVV10 single point with independent-particle optics (38 atoms, 45 k-points, 168 bands, k·p interpolation between the k-points): 27 s on 16 vCPUs (AMD EPYC).", "r²SCAN+rVV10 single point with independent-particle optics (38 atoms, 45 k-points, 1 k-point for the optics, 50 empty bands): 18 s on 16 vCPUs (AMD EPYC).", "Together these used 19 vCPU-minutes."]}}